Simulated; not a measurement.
{"subject": "Diffusion of one Cl adatom on bare monoclinic HfO₂(-111)", "series": ["Adatoms on bare monoclinic HfO₂(-111), in which the adatom changes", "Cl adatoms on bare faces of compounds and semiconductors, in which the substrate changes"], "substrate": "The cell has Hf₃₆O₇₂ and one adatom, in 11.87 × 12.09 Å at 114°, and is 24.3 Å high. The slab was cut from the bulk crystal, with 3 trilayers, of which the lowest is held. Its back is bare. Its lattice constants are r²SCAN+rVV10's. The clean slab was relaxed in each semilocal method, also from one random shake, which found nothing lower by over 0.02 eV.", "method": {"r²SCAN+rVV10": "Plane-wave PAW in the DFT code, with a cutoff of 570 eV (the middle of a smooth one), 2 × 2 k-points centred on Γ, Gaussian smearing of 0.01 eV extrapolated to zero, and a dipole correction. Spin is collinear, with a free moment. Each site and saddle is converged to 0.03 eV/Å on DFT's own forces, and each saddle's DFT curvature along its path is negative or nearly zero, unless a doubt says otherwise. Forces had an SCF tolerance of 1e-6 eV an atom, which is looser than the default. Each energy had the default, and the program's search for lower electronic states.", "rev-vdW-DF2": "Converged in the same way in the same cell, with a cutoff of 510 eV. r²SCAN+rVV10's points didn't give its barriers, so it had a search of its own, from those paths.", "PBEsol": "Converged in the same way in the same cell, with a cutoff of 510 eV. r²SCAN+rVV10's points didn't give its barriers, so it had a search of its own, from those paths.", "HSE06+D3(BJ)": "Single points on r²SCAN+rVV10's structures, at 510 eV, with the search for lower electronic states. D3 has its published weights, under which its coefficients can jump along a path, so the barriers are HSE06's without it. Only each route's highest saddle was repeated.", "search": "The learned potential PET-MAD-S v1.6.0, corrected to this case's 393 r²SCAN+rVV10 points, proposed the structures. From 31 unlike places it found 11 sites and traced 50 paths between sites. Exchange with the surface's atoms isn't covered. Every energy here is DFT's, but which sites a saddle joins, and the stability of each point in other directions, rest on that corrected potential. Routes that stop at a minimum beneath the surface weren't sought.", "left_out": "The energies have no zero-point or thermal part, and no spin–orbit coupling. The cell is neutral, and the surface has no defects but those named."}, "known_errors": ["Against 87 measured barriers on flat faces, mostly of metals, r²SCAN+rVV10's median error is 26% (0.08 eV), more often too high than too low, which misses our mark of 20%. Between cases that share an adatom or a substrate and differ by over 0.1 eV, it has the right order in 169 of 186 pairs, with a mean error of 47% of the mean difference. The measurements have errors too, and those of different laboratories sometimes differ severalfold. Only 9 of them aren't on metals (Ge(001), Si(001), TiO2(110), graphene), and there the median error is 31% (0.09 eV), or 26% in PBEsol.", "Against 26 measured adsorption energies of metal atoms, nearly all on metals, r²SCAN+rVV10's median error is 26% (0.53 eV; always guessing the measured median gives 15%), and it binds too strongly in 21. That misses our mark of 10%.", "A harder search from other starts, begun on another potential, was made for 19 random cases of this sort (4 slower ones, on the less symmetric faces above all, had not ended, and may do worse). It changed 1 of 18 barriers by over 0.03 eV (+0.12 eV), and 3 more had a value in only one of the searches. Rearranged structures are only met by chance, and it met one over 0.1 eV below the usual search's lowest in 4 of those cases. In one its lowest site was 0.1 eV (3%) lower.", "Thicker or wider slabs of this sort weren't tried with an adatom."], "meanings": "An adsorption energy is from the clean slab and the free atom, and is negative where the atom binds. A barrier for hopping is the highest saddle on the lowest route that was found from the adatom's lowest site to a copy of it, less that site's energy. A structure counts as rearranged, and not as a site, if an atom of the slab has left its place, or if the adatom lies over 2 Å below where it would touch the slab from above (by covalent radii).", "doubts": ["Some of these results are doubtful; see the notes after them."], "energies_eV": {"barrier for hopping, in the easiest direction": {"rev-vdW-DF2": 0.433}, "barrier for hopping, in any other direction": {"rev-vdW-DF2": 0.669}, "adsorption energy": {"rev-vdW-DF2": -1.521, "PBEsol": -1.566}}, "not_found": ["r²SCAN+rVV10 has no barrier for hopping in the easiest direction, as it didn't converge on the starting site.", "The barrier for hopping in the easiest direction isn't given in PBEsol, as PBEsol's lowest route runs below the site from which it starts, by 0.40 eV on the corrected potential (though DFT converged no well as deep), so the atom may be trapped on the way. That route's top lies 0.60 eV above the site.", "r²SCAN+rVV10 has no barrier for hopping in any other direction, as it didn't converge on the starting site.", "PBEsol has no barrier for hopping in any other direction, as it didn't converge on a saddle at the top of the path.", "The adsorption energy isn't given in r²SCAN+rVV10, as r²SCAN+rVV10's search lost a lower site.", "The adsorption energy isn't given in HSE06+D3(BJ), as r²SCAN+rVV10's search lost a lower site."], "agreement_between_methods": ["The adsorption energy spans 0.045 eV among these 2 methods, or 3% of their mean size.", "They agree on the sign of each energy that more than one of them gives."], "rates_per_second": {"about": "At 25, 100, 250 and 400 °C, for crossing one copy of that saddle from the site that its barrier counts from, by transition-state theory with no tunnelling or recrossing. The prefactors haven't been checked against measurements, and an error of 0.1 eV in a barrier changes a rate 49-fold at 25 °C and 5.6-fold at 400 °C.", "hopping, in the easiest direction": {"prefactor": "6.2e12, 7.8e12, 1.1e13, 1.4e13 (assumed to be kT/h, so these rates may be tenfold off or more)", "rev-vdW-DF2": "3.0e5, 1.1e7, 7.3e8, 8.0e9"}, "hopping, in any other direction": {"prefactor": "6.2e12, 7.8e12, 1.1e13, 1.4e13 (assumed to be kT/h, so these rates may be tenfold off or more)", "rev-vdW-DF2": "3.1e1, 7.2e3, 3.9e6, 1.4e8"}}, "sites_and_saddles_in_r²SCAN+rVV10": {"lowest site": {"nearest_neighbours_A": "1 O at 2.35, 1 Hf at 2.52", "height_over_the_clean_slab's_outermost_atom_A": 1.17, "most_displaced_atom_of_the_slab": "O, by 0.78 Å", "adatom's_Bader_charge_e": -0.4, "adatom's_Hirshfeld_moment_muB": 0.4, "cell's_moment_muB": 1.0, "highest_filled_and_lowest_empty_level_at_the_sampled_k_points_from_the_vacuum_eV": {"r²SCAN+rVV10": [-7.15, -5.66], "HSE06+D3(BJ)": [-7.83, -5.2]}, "atoms_around_the_adatom_A": "Cl 0.00 0.00 0.00; O -0.55 1.82 -1.38; Hf 0.39 -1.09 -2.24; O -0.88 -2.59 -1.64; O 2.34 -0.34 -2.33; O -1.58 -0.34 -2.97; O 2.42 2.21 -1.18; Hf -2.22 1.65 -2.58; O 1.59 -2.71 -2.12; Hf 0.94 3.18 -2.06"}, "other site 1": {"energy_over_the_lowest_site_eV": 0.051, "nearest_neighbours_A": "1 Hf at 2.40", "height_over_the_clean_slab's_outermost_atom_A": 1.49, "most_displaced_atom_of_the_slab": "Hf, by 0.28 Å", "adatom's_Bader_charge_e": -0.68, "adatom's_Hirshfeld_moment_muB": 0.0, "cell's_moment_muB": 1.0, "highest_filled_and_lowest_empty_level_at_the_sampled_k_points_from_the_vacuum_eV": {"r²SCAN+rVV10": [-7.15, -6.36]}, "atoms_around_the_adatom_A": "Cl 0.00 0.00 0.00; Hf -0.39 -0.02 -2.37; O -1.61 -1.70 -2.02; O -0.99 2.12 -2.07; O 1.62 0.48 -2.73; O 0.89 -1.95 -2.41; O 1.76 2.99 -1.51; O -2.40 0.43 -3.34"}}, "in_the_other_searches": {"rev-vdW-DF2": {"lowest site": {"nearest_neighbours_A": "1 Hf at 2.54, 1 O at 2.82, 1 O at 3.00, 1 Hf at 3.02", "size_of_the_adatom's_moment_muB": 0.01}, "saddle of the easiest hop": {"nearest_neighbours_A": "1 Hf at 2.60", "size_of_the_adatom's_moment_muB": 0.38}}, "PBEsol": {"lowest site": {"nearest_neighbours_A": "1 Hf at 2.55, 1 O at 2.75, 1 Hf at 2.92", "size_of_the_adatom's_moment_muB": 0.05}, "saddle of the easiest hop": {"nearest_neighbours_A": "1 O at 2.31, 1 O at 2.90, 1 Hf at 2.91", "size_of_the_adatom's_moment_muB": 0.52}}}, "clean_surface": {"band_edges_on_a_Γ_centred_2x2_mesh_from_the_vacuum_eV": {"r²SCAN+rVV10": [-6.84, -2.36], "HSE06+D3(BJ)": [-7.53, -1.91]}, "the_same_at_the_k_points_of_the_adatom's_runs,_which_can_miss_the_edges": {"r²SCAN+rVV10": [-6.84, -2.36], "HSE06+D3(BJ)": [-7.53, -1.91]}}, "free_atom": {"moment_muB": {"r²SCAN+rVV10": 1.0, "rev-vdW-DF2": 1.0, "PBEsol": 1.0, "HSE06+D3(BJ)": 1.0}}, "notes_on_the_results": {"doubts": ["The search in r²SCAN+rVV10 and rev-vdW-DF2 ended with a site or path that DFT hadn't converged and that might change a barrier."]}, "run_times": ["r²SCAN+rVV10 relaxation of a clean slab (108 atoms): 314 s on 16 vCPUs (AMD EPYC).", "search for sites and paths on the learned potential PET-MAD-S v1.6.0 (109 atoms): 373 s on 16 vCPUs (AMD EPYC).", "r²SCAN+rVV10 single points that steer the search in the DFT code, 32 runs (109 atoms): 197 to 1,003 s each on 16 vCPUs (AMD EPYC, AMD EPYC 9755, Intel Xeon, Intel Xeon 6975P-C).", "search for sites and paths on the learned potential PET-MAD-S v1.6.0, corrected to the DFT points so far, 26 runs (109 atoms): 923 to 12,065 s each on 16 vCPUs (AMD EPYC, Intel Xeon).", "r²SCAN+rVV10 points that settle a minimum, and its search for lower states, in the DFT code, 4 runs (109 atoms): 994 to 4,898 s each on 16 vCPUs (AMD EPYC, Intel Xeon).", "r²SCAN+rVV10 points that settle a saddle, and its search for lower states, in the DFT code, 14 runs (109 atoms): 616 to 7,067 s each on 16 vCPUs (AMD EPYC, Intel Xeon).", "r²SCAN+rVV10 points that settle a saddle, and its search for lower states, in the DFT code, 23 runs (109 atoms): 46 to 308 s each on one H100.", "r²SCAN+rVV10 single points that steer the search in the DFT code, 10 runs (109 atoms): 11 to 25 s each on one H100.", "r²SCAN+rVV10 points that settle a minimum, and its search for lower states, in the DFT code, 3 runs (109 atoms): 53 to 116 s each on one H100.", "r²SCAN+rVV10 single point of a clean slab, with the search for lower states, in the DFT code (108 atoms): 227 s on 16 vCPUs (AMD EPYC).", "r²SCAN+rVV10 states of a free atom in the DFT code (1 atoms): 914 s on 8 vCPUs (Intel Xeon).", "r²SCAN+rVV10 single point of a clean slab, for its band edges, in the DFT code (108 atoms): 9 s on one H200.", "rev-vdW-DF2 relaxation of a clean slab, 2 runs (108 atoms): 100 to 185 s each on 16 vCPUs (AMD EPYC, Intel Xeon 6975P-C).", "rev-vdW-DF2 single point of a clean slab, with the search for lower states, in the DFT code (108 atoms): 292 s on 16 vCPUs (Intel Xeon).", "rev-vdW-DF2 states of a free atom in the DFT code (1 atoms): 149 s on 8 vCPUs (AMD EPYC).", "rev-vdW-DF2 points that settle a minimum, and its search for lower states, in the DFT code, 4 runs (109 atoms): 55 to 194 s each on one H100.", "rev-vdW-DF2 single points that steer the search in the DFT code, 28 runs (109 atoms): 10 to 26 s each on one H100.", "rev-vdW-DF2 points that settle a saddle, and its search for lower states, in the DFT code, 15 runs (109 atoms): 53 to 276 s each on one H100.", "PBEsol relaxation of a clean slab, 2 runs (108 atoms): 100 to 491 s each on 16 vCPUs (Intel Xeon, Intel Xeon 6975P-C).", "PBEsol single point of a clean slab, with the search for lower states, in the DFT code (108 atoms): 836 s on 16 vCPUs (Intel Xeon).", "PBEsol states of a free atom in the DFT code (1 atoms): 95 s on 8 vCPUs (Intel Xeon).", "PBEsol points that settle a minimum, and its search for lower states, in the DFT code, 5 runs (109 atoms): 74 to 114 s each on one H100.", "PBEsol single points that steer the search in the DFT code, 23 runs (109 atoms): 12 to 22 s each on one H100.", "PBEsol points that settle a saddle, and its search for lower states, in the DFT code, 13 runs (109 atoms): 41 to 304 s each on one H100.", "HSE06+D3(BJ) single point of a clean slab, with the search for lower states, in the DFT code (108 atoms): 1,748 s on 32 vCPUs (AMD EPYC).", "HSE06+D3(BJ) states of a free atom in the DFT code (1 atoms): 145 s on 8 vCPUs (Intel Xeon).", "HSE06+D3(BJ) single point of a clean slab, for its band edges, in the DFT code (108 atoms): 179 s on 32 vCPUs (AMD EPYC).", "HSE06+D3(BJ) single points, with the search for lower states, in the DFT code (109 atoms): 90 s on one H100."]}